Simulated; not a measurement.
{"film": "amorphous In–Ga–Zn oxide (In:Ga:Zn = 1:2:1)", "defect": "an oxygen vacancy", "method": "Plane-wave PAW DFT in VASP 6.6.1, with the potentials In_d, Ga_d_GW, Zn, O and H, at 450 eV, in a periodic amorphous cell of about 72 metal atoms, made self-consistent at the one k-point (¼, ¼, ¼). Each run begins with a rough one in PBEsol, which in a charged cell gives a BRMIX warning, as it starts from neutral atoms. Every run is a single point at a structure that r²SCAN relaxed in our DFT code, in a cell that a learned potential had quenched. A defect's structure is a minimum from a search about one site. It needn't be the lowest there, nor its charge the stable one. The cell has one defect for about 100 O, and a uniform background cancels any charge. Its O are matched to the perfect film's by the least movement, which also names any vacant site, and a distance from the defect is from the nearest of that site and its H. r²SCAN and LAK are meta-GGAs, and HSE06 is a screened hybrid. A quadrupole coupling, as NMR sees it, is C_Q = eQV_zz/h, where V_zz is the largest principal value in size of the electric field gradient at the nucleus, with the atoms at rest and no spin. η is that tensor's asymmetry, from 0 to 1, and near 1 the sign of C_Q means little. Q is 2.85783 for ²H, −25.58 for ¹⁷O, 772 for ¹¹⁵In, 107 for ⁷¹Ga and 122 for ⁶⁷Zn, in mb (Pyykkö, Mol. Phys. 116, 1328, 2018), the last good to 8%. The cores are frozen, so their polarisation is left out. The atoms described are any H, any hydroxyl's O, the nearest metal to any H on metal and, where electrons are trapped, the nearby metal or pair of metals whose spheres gain most s electrons in r²SCAN. Beside an H, those must also match the metals that hold the electrons in our DFT code. If that leaves no O or no metal, the most changed one is added, which is that within 4 Å whose 1s level the defect moves most, up or down. In, Ga and Zn count as bonded to O within 2.65, 2.35 and 2.5 Å, and to H within 2.45, 2.2 and 2.25, and H to O within 1.3.", "film's_making": "The film is modelled by 8 cubic, periodic and stoichiometric cells of 171 atoms, with no surface and no hydrogen of their own. A learned potential cooled each from a melt, at 10 K/ps from 1,900 to 700 K, at no pressure. r²SCAN relaxed the cells to zero pressure, though a cube keeps a shear stress of about 1 GPa, and aged them: it put a vacancy (neutral, and +2) or a proton at each O, or a hydride beside each metal atom, relaxed, undid that and relaxed again, and kept any form that was over 0.04 eV lower with no O–O or metal–metal bond. A wider search can still find lower ones. A sputtered or ALD film isn't made so, and its structure may differ.", "known_errors": "Against PySCF's r²SCAN with all electrons in 11 small molecules, the gradients at In, Ga and Zn were on average 10 to 12% too small with the usual potentials, and 2 to 4% with semicore ones, which free the next s and p shells. With either they were about 4% too small at O, and 3% too large at H. In four cells of amorphous InGaZnO₄, semicore potentials raised In's by 10%, Ga's by 9% and Zn's by 4%. No value here is corrected for that. In five defects' cells with the usual potentials, a cutoff of 600 eV or four k-points moved an element's in r²SCAN by under 1% on average. No larger cell was tried, and no second code has repeated a film.", "lab_check": "Against seven measured couplings of Zn, Ga and O in crystalline oxides and hydroxides, r²SCAN's median miss was 20%, which misses our bar of 15%, LAK's 20% and HSE06's 18%. r²SCAN's were 20 to 26% too small at three Ga, 43% at the one Zn, and up to 17% too large at three O. With semicore potentials, which we tried afterwards, its median miss was 18%. We found none at In or H, or in a film.", "series": "Quadrupole couplings: oxygen vacancies in amorphous In–Ga–Zn oxide (In:Ga:Zn = 1:2:1)", "cell": {"name": "cell 3, site 125", "atoms_with_no_defect": "In18 Ga36 Zn18 O99", "side_Å": 12.83, "film's_density_g/cm³": 5.66}, "charge": "+2", "metals_about_the_vacant_site_in_the_perfect_film": "Ga2Zn", "atoms_within_4_Å_of_the_defect_or_described_below,_by_their_numbers_in_this_cell,_xyz_in_Å": "the vacant site: 0.00 0.00 0.00; Zn 55: 0.64 -0.16 2.07; Ga 40: -1.90 0.80 -0.92; O 79: 1.85 -1.32 1.19; O 132: 1.43 -0.62 -2.06; Ga 31: 1.91 -1.66 -0.62; O 139: -1.74 -0.58 -2.20; O 141: -1.55 2.45 0.20; O 116: -0.46 1.39 2.52; O 162: 2.57 1.45 0.46; O 74: 0.58 -2.86 -1.07; O 90: -3.11 0.20 0.30; Zn 57: -0.08 -1.89 -2.66; O 122: -1.58 1.98 -2.31; Zn 56: -2.45 1.61 1.86; O 143: -0.50 -1.43 3.16; O 85: 1.44 2.09 -2.41; Ga 33: 2.14 2.69 -0.80; In 6: 0.06 3.21 1.65; O 148: -2.53 -2.49 1.15; Ga 43: 2.46 0.60 -2.96; Zn 64: -1.05 -3.08 2.28", "nuclei": [{"nucleus": "¹⁷O of atom 141", "is": "the most changed O within 4 Å", "neighbours_(and_how_many_O_each_metal_has)": "Ga at 1.93 Å (4 O), Ga at 2.02 Å (4 O), Zn at 2.07 Å (5 O), In at 2.30 Å (5 O)", "from_the_defect_Å": 2.9, "in_the_perfect_film": "Ga at 1.83 Å (4 O), Zn at 1.96 Å (5 O), In at 2.14 Å (5 O)", "moved_from_there_Å": 0.48, "in_the_perfect_film_in_r²SCAN": {"C_Q_MHz": 4.78, "η": 0.75}, "C_Q_MHz": {"r²SCAN": 3.37, "LAK": 3.16, "HSE06": 3.55}, "η": {"r²SCAN": 0.45, "LAK": 0.48, "HSE06": 0.4}}, {"nucleus": "⁷¹Ga of atom 40", "is": "the most changed metal within 4 Å", "neighbours": "O at 1.82, 1.85, 1.89 and 2.02 Å; nearest metal Ga at 2.80 Å", "from_the_defect_Å": 2.25, "in_the_perfect_film": "O at 1.79, 1.84, 1.89 and 1.89 Å; nearest metal Ga at 2.84 Å", "moved_from_there_Å": 0.61, "in_the_perfect_film_in_r²SCAN": {"C_Q_MHz": 19.4, "η": 0.58}, "C_Q_MHz": {"r²SCAN": 51.5, "LAK": 51.6, "HSE06": 53.1}, "η": {"r²SCAN": 0.38, "LAK": 0.39, "HSE06": 0.38}}], "other_atoms_within_4_Å": {"columns": "the atom (and its neighbours), its distance from the defect in Å, C_Q in MHz in the perfect film in r²SCAN, the same here in r²SCAN, LAK and HSE06, and η here in r²SCAN", "rows": ["Zn 55 (4 O, was 5 O) 2.17 17.6 -25.8 -25.8 -27.2 0.57", "O 79 (Ga2Zn) 2.57 4.84 5.96 5.66 6.14 0.53", "O 132 (Ga2Zn, was InGa2) 2.58 5.31 4.53 4.19 4.70 0.67", "Ga 31 (4 O) 2.60 -12.1 30.5 30.5 31.5 0.34", "O 139 (InGa2Zn) 2.86 0.67 -2.26 -2.14 -2.37 0.34", "O 116 (In2Zn2) 2.92 1.83 1.93 1.91 1.95 0.66", "O 162 (InGaZn) 2.98 4.22 -4.22 -3.95 -4.44 0.77", "O 74 (GaZn2) 3.11 5.15 3.94 3.66 4.06 0.34", "O 90 (Ga3Zn) 3.13 4.15 5.04 4.83 5.15 0.28", "Zn 57 (5 O, was 4 O) 3.27 -24.7 17.8 18.2 18.1 0.56", "O 122 (Ga4, was Ga3) 3.43 4.47 3.91 3.66 4.08 0.36", "Zn 56 (5 O) 3.47 16.4 15.7 16.1 16.0 0.26", "O 143 (InGaZn2) 3.50 -2.24 1.90 -1.87 1.94 0.98", "O 85 (Ga3) 3.50 5.80 6.05 5.72 6.21 0.13", "Ga 33 (4 O) 3.53 20.1 -19.3 -19.3 -20.2 0.85", "In 6 (5 O) 3.61 253 310 306 326 0.69", "O 148 (Ga2Zn) 3.73 6.13 6.02 5.66 6.17 0.71", "Ga 43 (4 O) 3.90 -10.2 -13.5 -13.5 -14.0 0.93", "Zn 64 (4 O) 3.98 -15.7 -19.6 -19.8 -20.7 0.84"]}, "run_times": ["r²SCAN ground state, with core levels and field gradients, in VASP, 2 runs (170 to 171 atoms): 644 to 829 s each on 16 vCPUs (Intel Xeon).", "LAK ground state, with core levels and field gradients, in VASP (170 atoms): 962 s on 16 vCPUs (AMD EPYC).", "HSE06 ground state, with core levels and field gradients, in VASP (170 atoms): 2,451 s on 16 vCPUs (Intel Xeon)."]}